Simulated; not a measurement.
{"subject": "Diffusion of one Ir adatom on bare TiN(111), ending in Ti", "series": ["Adatoms on bare TiN(111), ending in Ti, in which the adatom changes", "Ir adatoms on bare faces of compounds and semiconductors, in which the substrate changes"], "substrate": "The cell has Ti₄₈N₃₆O₁₂ and one adatom, in 10.35 × 10.35 Å at 120°, and is 23.7 Å high. The slab was cut from the bulk crystal, with 7 atomic layers, of which 4 are Ti. The lowest 3 are held at the bulk's places. A held layer of O covers its back. Its lattice constants are r²SCAN+rVV10's. This slab's lowest state is magnetic in r²SCAN+rVV10, and more weakly so in RPBE, which wasn't checked against a measurement. In rev-vdW-DF2 the slab's moments of over 0.3 μB are all parallel. The clean slab was relaxed in each semilocal method, also from one random shake, which found nothing lower by over 0.02 eV.", "method": {"rev-vdW-DF2": "Plane-wave PAW in the DFT code, with a cutoff of 510 eV (the middle of a smooth one), 3 × 3 k-points centred on Γ, Gaussian smearing of 0.15 eV extrapolated to zero, and a dipole correction. Spin is collinear, with a free moment. Each site and saddle is converged to 0.03 eV/Å on DFT's own forces, and each saddle's DFT curvature along its path is negative or nearly zero, unless a doubt says otherwise. Forces had an SCF tolerance of 1e-6 eV an atom, which is looser than the default. Each energy had the default, and the program's search for lower electronic states. In a magnetic slab that search keeps the order of the slab's moments.", "r²SCAN+rVV10": "Converged in the same way in the same cell, with a cutoff of 570 eV. Its points began at rev-vdW-DF2's, and it had no search of its own for other sites or paths.", "RPBE": "Converged in the same way in the same cell, with a cutoff of 510 eV. Its points began at rev-vdW-DF2's, and it had no search of its own for other sites or paths.", "search": "The learned potential PET-MAD-S v1.6.0, corrected to this case's 16 rev-vdW-DF2 points, proposed the structures. From 6 unlike places it found 2 sites and traced 2 paths between sites. Exchange with the surface's atoms isn't covered. Every energy here is DFT's, but which sites a saddle joins, and the stability of each point in other directions, rest on that corrected potential.", "left_out": "The energies have no zero-point or thermal part, and no spin–orbit coupling. The cell is neutral, and the surface has no defects but those named."}, "known_errors": ["Against 87 measured barriers on flat faces, mostly of metals, r²SCAN+rVV10's median error is 26% (0.08 eV), more often too high than too low, which misses our mark of 20%. Between cases that share an adatom or a substrate and differ by over 0.1 eV, it has the right order in 169 of 186 pairs, with a mean error of 47% of the mean difference. The measurements have errors too, and those of different laboratories sometimes differ severalfold. Only 9 of them aren't on metals (Ge(001), Si(001), TiO2(110), graphene), and there the median error is 31% (0.09 eV), or 26% in PBEsol.", "Against 26 measured adsorption energies of metal atoms, nearly all on metals, r²SCAN+rVV10's median error is 26% (0.53 eV; always guessing the measured median gives 15%), and it binds too strongly in 21. That misses our mark of 10%.", "A harder search from other starts, begun on another potential, was made for 19 random cases of this sort (4 slower ones, on the less symmetric faces above all, had not ended, and may do worse). It changed 1 of 18 barriers by over 0.03 eV (+0.12 eV), and 3 more had a value in only one of the searches. Rearranged structures are only met by chance, and it met one over 0.1 eV below the usual search's lowest in 4 of those cases. In one its lowest site was 0.1 eV (3%) lower.", "Thicker or wider slabs of this sort weren't tried with an adatom."], "meanings": "An adsorption energy is from the clean slab and the free atom, and is negative where the atom binds. A barrier for hopping is the highest saddle on the lowest route that was found from the adatom's lowest site to a copy of it, less that site's energy. A structure counts as rearranged, and not as a site, if an atom of the slab has left its place, or if the adatom lies over 2 Å below where it would touch the slab from above (by covalent radii).", "doubts": ["Some of these results are doubtful; see the notes after them."], "energies_eV": {"barrier for hopping, in the easiest direction": {"rev-vdW-DF2": 0.311, "r²SCAN+rVV10": 0.346, "RPBE": 0.3}, "adsorption energy": {"rev-vdW-DF2": -8.297, "r²SCAN+rVV10": -7.864, "RPBE": -7.228}}, "agreement_between_methods": ["The barrier for hopping spans 0.046 eV among these 3 methods, or 14% of their mean size.", "The adsorption energy spans 1.069 eV among these 3 methods, or 14% of their mean size.", "They agree on the sign of each energy that more than one of them gives."], "rates_per_second": {"about": "At 25, 100, 250 and 400 °C, for crossing one copy of that saddle from the site that its barrier counts from, by transition-state theory with no tunnelling or recrossing. Every method takes rev-vdW-DF2's prefactors, which treat the adatom alone, on a held slab, as a quantum harmonic oscillator. The prefactors haven't been checked against measurements, and an error of 0.1 eV in a barrier changes a rate 49-fold at 25 °C and 5.6-fold at 400 °C.", "hopping, in the easiest direction": {"prefactor": "1.6e12, 1.6e12, 1.6e12, 1.6e12 (from vibrations of 2.1, 2.1 and 5.0 THz at the site, and 2.8 and 5.0 THz across the saddle)", "rev-vdW-DF2": "9.0e6, 1.0e8, 1.6e9, 7.6e9", "r²SCAN+rVV10": "2.3e6, 3.4e7, 7.5e8, 4.2e9", "RPBE": "1.4e7, 1.4e8, 2.1e9, 9.2e9", "fastest_over_slowest": "6, 4.2, 2.8, 2.2"}}, "routes_in_rev-vdW-DF2": {"barrier for hopping, in the easiest direction": "Routes of this height span the whole plane. On the corrected potential one of them has 2 moves, of 1.7 and 1.7 Å, and advances by (2.6, -1.5) Å."}, "sites_and_saddles_in_rev-vdW-DF2": {"lowest site": {"nearest_neighbours_A": "3 Ti at 2.43", "height_over_the_clean_slab's_outermost_atom_A": 1.82, "most_displaced_atom_of_the_slab": "Ti, by 0.08 Å", "adatom's_Bader_charge_e": -1.21, "adatom's_Hirshfeld_moment_muB_along_the_top_layer's": -0.04, "change_in_the_work_function_eV": -0.14, "atoms_around_the_adatom_A": "Ir 0.00 0.00 0.00; Ti 0.83 -1.43 -1.78; Ti -1.65 0.00 -1.78; Ti 0.83 1.43 -1.78; N -0.87 -1.50 -2.96; N 1.73 0.00 -2.96; N -0.87 1.50 -2.96; Ti -1.72 -2.98 -1.81; Ti -1.72 2.98 -1.81; Ti 3.45 0.00 -1.81; Ti 0.00 0.00 -4.19"}, "saddle of the hop": {"energy_over_the_lowest_site_eV": 0.311, "nearest_neighbours_A": "2 Ti at 2.34", "height_over_the_clean_slab's_outermost_atom_A": 1.8, "most_displaced_atom_of_the_slab": "Ti, by 0.15 Å", "adatom's_Bader_charge_e": -1.23, "adatom's_Hirshfeld_moment_muB_along_the_top_layer's": -0.04, "change_in_the_work_function_eV": -0.13, "adatom's_rough_share_of_the_motion_along_the_path": 0.94, "atoms_around_the_adatom_A": "Ir 0.00 0.00 0.00; Ti -1.24 -0.82 -1.81; Ti 1.32 0.66 -1.81; Ti -1.19 2.06 -1.72; Ti 1.28 -2.23 -1.72; N -0.38 0.67 -3.00; N 2.21 -0.83 -2.93; N -0.38 -2.33 -2.93"}, "other site 1": {"energy_over_the_lowest_site_eV": 0.163, "nearest_neighbours_A": "2 Ti at 2.43, 1 Ti at 2.44", "height_over_the_clean_slab's_outermost_atom_A": 1.81, "most_displaced_atom_of_the_slab": "N, by 0.10 Å", "adatom's_Bader_charge_e": -1.22, "adatom's_Hirshfeld_moment_muB_along_the_top_layer's": -0.06, "change_in_the_work_function_eV": -0.1, "atoms_around_the_adatom_A": "Ir 0.00 0.00 0.00; Ti 1.66 0.01 -1.78; Ti -0.85 -1.43 -1.77; Ti -0.85 1.45 -1.77; N -0.02 0.01 -3.02; Ti 1.70 -2.96 -1.80; Ti 1.70 2.98 -1.80; Ti -3.45 0.01 -1.80; N 2.57 -1.49 -2.92; N -0.01 -2.98 -2.92; N 2.57 1.51 -2.92; N -2.61 -1.48 -2.92; N -0.01 3.00 -2.92; N -2.61 1.50 -2.92"}}, "clean_surface": {"work_function_eV": {"rev-vdW-DF2": 4.71, "r²SCAN+rVV10": 4.57, "RPBE": 4.34}, "top_layer's_d_band_centre_from_the_Fermi_level_eV": {"rev-vdW-DF2": {"Ti": 1.06}}, "largest_Hirshfeld_moment_of_an_atom_muB": {"rev-vdW-DF2": 0.62, "r²SCAN+rVV10": 0.79, "RPBE": 0.7}}, "free_atom": {"moment_muB": {"rev-vdW-DF2": 3.0, "r²SCAN+rVV10": 3.0, "RPBE": 3.0}}, "notes_on_the_results": {"doubts": ["For the lowest site and saddle of the hop, the program warned in rev-vdW-DF2 that it couldn't confirm the electronic state as the lowest.", "For the lowest site, saddle of the hop and other site 1, the program warned in r²SCAN+rVV10 that it couldn't confirm the electronic state as the lowest.", "For the lowest site, saddle of the hop and other site 1, the program warned in RPBE that it couldn't confirm the electronic state as the lowest."]}, "run_times": ["r²SCAN+rVV10 relaxation of a clean slab (96 atoms): 1,383 s on 16 vCPUs (AMD EPYC).", "rev-vdW-DF2 relaxation of a clean slab, 2 runs (96 atoms): 55 to 459 s each on 16 vCPUs (AMD EPYC).", "search for sites and paths on the learned potential PET-MAD-S v1.6.0 (97 atoms): 185 s on 8 vCPUs (AMD EPYC).", "rev-vdW-DF2 single points that steer the search in the DFT code, 3 runs (97 atoms): 267 to 956 s each on 16 vCPUs (AMD EPYC, Intel Xeon).", "search for sites and paths on the learned potential PET-MAD-S v1.6.0, corrected to the DFT points so far, 3 runs (97 atoms): 103 to 297 s each on 8 vCPUs (AMD EPYC, Intel Xeon).", "rev-vdW-DF2 points that settle a minimum, and its search for lower states, in the DFT code, 2 runs (97 atoms): 1,083 to 2,345 s each on 16 vCPUs (AMD EPYC, Intel Xeon).", "rev-vdW-DF2 points that settle a saddle, and its search for lower states, in the DFT code (97 atoms): 1,063 s on 16 vCPUs (AMD EPYC).", "rev-vdW-DF2 single point of a clean slab, with the search for lower states, in the DFT code (96 atoms): 538 s on 16 vCPUs (AMD EPYC).", "rev-vdW-DF2 states of a free atom in the DFT code (1 atoms): 81 s on 8 vCPUs (AMD EPYC).", "rev-vdW-DF2 single points for the adatom's vibrations in the DFT code, 2 runs (97 atoms): 468 to 603 s each on 16 vCPUs (AMD EPYC).", "r²SCAN+rVV10 single point of a clean slab, with the search for lower states, in the DFT code (96 atoms): 1,180 s on 16 vCPUs (AMD EPYC).", "r²SCAN+rVV10 states of a free atom in the DFT code (1 atoms): 242 s on 8 vCPUs (AMD EPYC).", "r²SCAN+rVV10 points that settle a minimum, and its search for lower states, in the DFT code, 2 runs (97 atoms): 979 to 3,549 s each on 32 vCPUs (AMD EPYC).", "r²SCAN+rVV10 points that settle a saddle, and its search for lower states, in the DFT code (97 atoms): 2,052 s on 32 vCPUs (AMD EPYC).", "RPBE relaxation of a clean slab, 2 runs (96 atoms): 45 to 466 s each on 16 vCPUs (AMD EPYC).", "RPBE single point of a clean slab, with the search for lower states, in the DFT code (96 atoms): 516 s on 16 vCPUs (AMD EPYC).", "RPBE states of a free atom in the DFT code (1 atoms): 68 s on 8 vCPUs (AMD EPYC).", "RPBE points that settle a minimum, and its search for lower states, in the DFT code, 2 runs (97 atoms): 989 to 1,557 s each on 16 vCPUs (AMD EPYC, Intel Xeon).", "RPBE points that settle a saddle, and its search for lower states, in the DFT code (97 atoms): 1,120 s on 16 vCPUs (AMD EPYC)."]}